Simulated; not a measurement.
{"formula": "Sr2IrSi3", "space_group": "Fmmm", "property": "surface energy and work function", "of": {"face": "(1 1 1)", "termination": "2 Si, with 2 Sr at 0.46 Å beneath it as cut"}, "method": {"name": "r²SCAN on a slab", "program": "dft", "known_error": "In our r²SCAN tests, work functions were 0.2 eV too low on average and up to 0.7 (37 faces of 16 crystals), and five elements' mean surface energies within 21% of measurement; compounds' are untested."}, "notes": ["The surface stress is rough: in our test on one face of a metal, it went from 0.8 to 1.9 N/m with the mesh and the thickness.", "The cut breaks 20.5 Sr–Si (3.33 to 3.43 Å), 8.2 Sr–Sr (4.12 to 4.13 Å), 4.1 Si–Si (2.44 Å) and 4.1 Sr–Ir (3.36 Å) bonds per nm², for the two new faces together.", "The slab is bare and stoichiometric. A learned potential (PET-OMat) chose its cut and starting positions, from which r²SCAN relaxed it. A reconstruction may have been missed, and no other thickness was tried.", "The values leave out spin–orbit coupling."], "caution": "Some of these results are doubtful; see the notes after them.", "structure": {"cell": {"a": 8.251, "b": 9.47, "c": 14.265}, "sites": [["Sr", "8f", 0.25, 0.25, 0.25], ["Sr", "8h", 0, 0.2453, 0], ["Ir", "8i", 0, 0, 0.1661], ["Si", "8i", 0, 0, 0.3286], ["Si", "16n", 0.2442, 0, 0.0855]], "relaxed_in": "r²SCAN", "starting_structure": "a calculated one from the Alexandria database", "slab": {"atoms": 24, "thickness_A": 11.4, "surface_cell": {"a": 6.28, "b": 8.24, "gamma": 109.2}}}, "values": {"surface_energy_J_per_m2": 0.78, "work_function_eV": 3.45, "tensile_surface_stress_averaged_over_directions_N_per_m": 0.3, "outer_atoms_move_out_from_slab_middle_A": {"Si": -0.17}}, "ground_state": {"method": "r²SCAN", "program": "dft", "energy_above_hull_meV_per_atom": 54, "magnetic_order": "none"}, "notes_on_the_results": {"notes": ["Those differ slightly, which adds to the error of any difference between the runs, and can by itself fail a check."]}, "run_times": {"this_property": ["The learned potential PET-OMat, first guess at the structure, which DFT may not use (12 atoms): 11 s on 4 vCPUs (AMD EPYC).", "The learned potential PET-OMat, screening and relaxations of candidate slabs, 3 runs (at most 112 atoms): from 38 s (1 face) to 4.5 min (13 faces) on 16 vCPUs (AMD EPYC), summing to 5.8 min.", "r²SCAN relaxation in a fixed cell, 4 runs (cell with vacuum): from 33 s (48 atoms, 20 k-points, 5 steps) to 2.1 min (36 atoms, 25 k-points, 4 steps) on 16 vCPUs, summing to 4.1 min.", "r²SCAN single point, 7 runs: from 18 s (24 atoms, 81 k-points, cell with vacuum) to 61 s (24 atoms, 420 k-points) on 16 vCPUs, summing to 4.1 min.", "r²SCAN single point (36 atoms, 49 k-points, cell with vacuum): 85 s on 16 vCPUs (Intel Xeon).", "Together these used 4.1 vCPU-hours.", "These runs were for 4 cuts of its faces together."]}}